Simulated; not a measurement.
{"property": "XPS core-level shifts at a defect", "host": "In₀.₅Ga₀.₅As, with In and Ga in alternate (001) planes (the real alloy is mostly random)", "formula": "InGaAs2", "space_group": "P-4m2", "defect": "an interstitial H next to an interstitial H", "symbol": "H_i–H_i(0)", "charge": 0, "series": ["Core-level shifts of the host's atoms around an interstitial guest next to an interstitial H in In₀.₅Ga₀.₅As, with In and Ga in alternate (001) planes (the real alloy is mostly random)"], "method": "Every value is calculated by DFT, and not measured, in the plane-wave PAW program VASP 6.6.1. The cell has 216 sites, on a lattice from r²SCAN in our DFT code, with one mean-value k-point, a cutoff of 410 eV, a finer grid for the density than usual and the PAW files As_GW, Ga_GW, H and In. The Ga that gets a hole has Ga_d_GW instead, whose d shell is in the valence, both with the hole and without, but not in the relaxation or the table of atoms. The start is the lowest state of this charge in an earlier search of many sites, shapes and spins, in r²SCAN and HSE06. Its relaxation is in the meta-GGA r²SCAN, as a closed shell. That state's bonds, charges and core levels are used to choose at most three atoms, within 5.5 Å of the defect. On that structure, r²SCAN, the screened hybrid HSE06 and the GGA PBEsol give each one's binding energy as the difference of two total energies (ΔSCF), without and with a whole core hole. Its electron leaves the cell, the valence electrons relax, and the atoms and the other core electrons are held. The hole has no spin, and there is no spin–orbit coupling. Such an energy holds a constant of the PAW file, so only its shift is given, from a reference in the same supercell. Our own code aligns each cell with the perfect one by its far atoms' core levels, and takes out the potential of a charged defect's images, as Kumagai and Oba's point charges (Phys. Rev. B 89, 195205) in the crystal's calculated static permittivity. Bader charges are from critic2, with the smooth valence density summed in the whole density's basins, so they can differ from all-electron ones. The warm-ups start from neutral atoms' density, which in a charged cell draws a harmless warning from VASP's mixer (BRMIX).", "definitions": "A positive shift is to a higher binding energy. It's that between two peaks of one sample, with one Fermi level, in the limit of few defects. A defect that moves the Fermi level also moves all the peaks together, which isn't counted. A charged defect's own potential is counted, with no screening by free carriers or by a nearby defect of the other sign. The initial-state part is from the Kohn–Sham core level in the ground state, and the screening part is the rest, which is negative where the electrons screen the hole better than at the reference. The final state is the one that an SCF with a closed shell reached, and there are no satellites, widths or intensities. Few atoms lie beside a dilute defect, so a shift doesn't show that its peak could be seen. A small v is a vacancy.", "lab_check": "This method missed its lab check, whose mark was a mean miss of 25%. On 36 shifts of a host's atom with one or two known bonds changed, r²SCAN's mean miss was 0.63 eV, or 56% of the measured shifts' mean size (59% in HSE06 and 52% in PBEsol). Of the 34 that were measured at 0.3 eV or more, it gave 33 the right sign and 1 almost no shift, but it gave the smaller shift of Si–H in silicon the wrong sign. All are lines of O, C, Si, Ge or As, so no metal's line was checked, and none was measured at a lone defect in a bulk crystal. They are of the same bond at a surface, at an interface or in a film, where its strain, screening and charge differ. Our shift was too large in 13 of the 14 where our defect was charged (mostly O–H), and too small in 15 of the 22 where it was neutral. On 6 shifts between two forms of a guest, mostly in heavily doped or implanted samples, r²SCAN's mean miss was 2.55 eV (89%), with every sign right. Most of that miss is from two shifts in SiO₂ between forms of opposite charge, which it made about 2.5 times too large.", "known_error": "In our tests in r²SCAN, a cell about twice as large moved 35 shifts at 16 charged defects by a mean 0.02 eV (1.5% of their mean size) and at most 0.08, and 12 shifts at 6 neutral ones by a mean 0.04 eV (6%) and at most 0.15, at a deep defect in silicon. A cutoff of 600 eV with harder PAW files for the light elements moved 20 shifts by a mean 0.01 eV (0.7%). Like atoms' core levels in the perfect cells differ by up to 0.04 eV, and mostly by under 0.01, so a shift of under 0.1 eV means little. Searching 61 defects again, with three times the random moves, found a lower state at 7 of their 183 stable charges (4%).", "notes": ["H has no core level.", "With one k-point, atoms that should be alike beside a deep defect in silicon can differ in their places and shifts, and the most shifted of them is the one given. This host's narrow gap probably gives it the same error.", "This PAW file for As freezes the shallow 3d shell that holds the hole, which can put its shifts off, above all beside O or F. "], "lines": [{"line": "As 3d", "atom": "As6", "which": "of the As at and around the defect, the one with the largest initial-state shift, which is on or near a site of its own, 2.6 Å from the nearest part of the defect", "neighbours_in_r²SCAN": "2 Ga at 2.46 to 2.51 Å and 2 In at 2.65 Å", "Bader_charge_in_r²SCAN_e": -0.67, "against": "the line of As in the perfect crystal", "shift_eV": {"r²SCAN": -0.03, "HSE06": -0.03, "PBEsol": -0.03}, "agreement_between_methods": "The three methods agree that it's within 0.1 eV of zero. They span 0.00 eV.", "parts_in_r²SCAN_eV": {"initial_state": -0.01, "screening": -0.02}, "alignment_and_images_included_in_r²SCAN_eV": 0.01, "reference_sites_in_r²SCAN": [{"neighbours": "2 Ga at 2.48 Å and 2 In at 2.63 Å", "Bader_charge_e": -0.69}]}, {"line": "Ga 2p", "atom": "Ga20", "which": "of the Ga at and around the defect, the one with the largest initial-state shift, which is on or near a site of its own, 5.1 Å from the nearest part of the defect", "neighbours_in_r²SCAN": "4 As at 2.46 to 2.48 Å", "Bader_charge_in_r²SCAN_e": 0.68, "against": "the line of Ga in the perfect crystal", "shift_eV": {"r²SCAN": -0.04, "HSE06": -0.04, "PBEsol": -0.04}, "agreement_between_methods": "The three methods agree that it's within 0.1 eV of zero. They span 0.00 eV.", "parts_in_r²SCAN_eV": {"initial_state": -0.04, "screening": 0.0}, "alignment_and_images_included_in_r²SCAN_eV": 0.01, "reference_sites_in_r²SCAN": [{"neighbours": "4 As at 2.48 Å", "Bader_charge_e": 0.68}]}], "structure_in_r²SCAN": {"shape": "One H lies between the sites, with 1 H at 0.75 Å, 3 As at 2.48 to 2.81 Å, 1 Ga at 2.63 Å and 2 In at 2.88 to 2.89 Å. One H lies between the sites, with 1 H at 0.75 Å, 2 As at 2.36 to 2.62 Å and 1 Ga at 2.64 Å. Those two atoms are 0.75 Å apart.", "largest_force_eV_per_Å": 0.01, "triplet_above_the_closed_shell_at_this_structure_and_k_point_eV": 1.19, "nearest_and_most_shifted_atoms": {"columns": "atom, x, y and z (Å from the defect's middle), Bader charge (e), and initial-state shift (eV; As 3d, Ga 2p and In 3d) from its own site in the perfect crystal, or for one of the defect's own atoms from its reference. The initial-state shifts of Ga and In are rough here, with the d shell frozen, which has moved them by up to 0.6 eV, or more than their size", "rows": ["H1 -0.005 -0.143 0.345 -0.06 –", "H2 0.005 0.143 -0.344 -0.04 –", "As3 0.002 2.112 -1.637 -0.68 +0.01", "As4 -2.123 -0.010 1.625 -0.67 +0.00", "As5 2.127 -0.010 1.625 -0.67 +0.00", "As6 0.002 -2.139 -1.634 -0.67 -0.01", "Ga7 0.002 -0.011 2.969 +0.68 +0.07", "Ga8 0.002 -0.019 -2.979 +0.68 +0.07", "In9 2.089 2.078 -0.002 +0.71 +0.04", "In10 -2.086 2.078 -0.003 +0.71 +0.04", "In11 -2.086 -2.096 -0.008 +0.71 +0.03", "In12 2.090 -2.097 -0.008 +0.71 +0.03", "As13 0.002 -2.092 4.313 -0.69 +0.01", "As14 2.081 -0.010 -4.324 -0.69 +0.01", "As15 -2.078 -0.010 -4.323 -0.69 +0.01", "As16 0.002 2.069 4.315 -0.69 +0.01", "Ga17 0.002 4.170 -2.993 +0.68 -0.05", "Ga18 -4.177 -0.015 2.977 +0.68 -0.07", "Ga19 4.181 -0.016 2.977 +0.68 -0.07", "Ga20 0.002 -4.189 -2.986 +0.68 -0.08"]}, "primitive_cell_Å": ["4.1530 0.0000 0.0000", "0.0000 4.1530 0.0000", "0.0000 0.0000 5.9224"], "supercell_matrix": [[3, -3, 0], [3, 3, 0], [0, 0, 3]], "nearest_image_Å": 17.6}, "run_times": ["r²SCAN relaxation in VASP, with core levels and a triplet's single point (218 atoms): 1,819 s on 16 vCPUs (AMD EPYC).", "r²SCAN relaxation of the perfect cell in VASP, with core levels (216 atoms): 1,506 s on 16 vCPUs (AMD EPYC).", "r²SCAN single points without a core hole and with each, in VASP, from a semilocal warm-up, 4 runs (216 to 218 atoms): 770 to 1,612 s each on 16 vCPUs (AMD EPYC).", "HSE06 single point without a core hole, in VASP, from a semilocal warm-up, 4 runs (216 to 218 atoms): 2,678 to 3,449 s each on 16 vCPUs (AMD EPYC, Intel Xeon).", "HSE06 single point with a core hole, in VASP, from a semilocal warm-up, 4 runs (216 to 218 atoms): 1,932 to 3,336 s each on 16 vCPUs (AMD EPYC).", "PBEsol single points without a core hole and with each, in VASP, from a semilocal warm-up, 4 runs (216 to 218 atoms): 372 to 1,661 s each on 16 vCPUs (AMD EPYC).", "PBEsol single point without a core hole, in VASP, from a semilocal warm-up (216 atoms): 262 s on 16 vCPUs (AMD EPYC).", "r²SCAN single point in VASP, and its Bader charges in critic2, 2 runs (216 to 218 atoms): 790 to 931 s each on 16 vCPUs (AMD EPYC, Intel Xeon)."]}